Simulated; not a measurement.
{"formula": "BiCuIn4Se8", "space_group": "R3m", "property": "plasma frequency and Fermi velocity", "method": {"name": "r²SCAN+rVV10", "program": "The DFT code and BoltzTraP2 26.3.1", "known_error": "In our tests on 28 metals, its plasma frequencies missed the measured ones by 13% in the median and were mostly too high, most of all in the magnets Fe and FeSn, at 1.7 and 2.6 times the measured."}, "notes": ["BoltzTraP2 interpolated the bands from 417 irreducible k-points. The sums over the Fermi surface are at 300 K, without spin–orbit coupling. The plasma frequency is Drude's, unscreened. All electrons are taken to have one mean free path λ, which isn't calculated. Correlations that make electrons heavier are left out.", "The remaining notes are on the crystal's structure and ground state.", "r²SCAN+rVV10 puts Cu's and Ag's filled d levels too high, so such a compound's gap is typically 0.6 to 1.1 eV too narrow, and can close."], "caution": "Some of these results are doubtful; see the notes after them.", "structure": {"cell": {"a": 8.031, "c": 19.587}, "sites": [["Bi", "3a", 0, 0, 0], ["Cu", "3a", 0, 0, 0.3696], ["In", "3a", 0, 0, 0.6199], ["In", "9b", 0.1759, 0.8241, 0.8259], ["Se", "3a", 0, 0, 0.243], ["Se", "3a", 0, 0, 0.7543], ["Se", "9b", 0.1695, 0.8305, 0.0824], ["Se", "9b", 0.1732, 0.8268, 0.5702]], "relaxed_in": "r²SCAN+rVV10", "starting_structure": "a calculated one from the Alexandria database"}, "values": {"plasma_frequency_eV": 0.29, "rms_fermi_velocity_1e5_m_per_s": 1.99, "resistivity_times_mean_free_path_1e-16_ohm_m2": null}, "ground_state": {"method": "r²SCAN+rVV10", "program": "dft", "energy_above_hull_meV_per_atom": 32, "magnetic_order": "none"}, "notes_on_the_results": {"notes": ["On their own k-mesh, these sums have 0.021 states per eV and atom at the Fermi level.", "The resistivity times λ is 1500 × 10⁻¹⁶ Ω m² in the ab plane and 1600 along c, with a harmonic mean of 1500. A product of over 999 isn't given as a value, since it is only rough, and the k-mesh's noise can make it far too low.", "In this method it has few carriers, whose number rests on a slight overlap of the bands, so these figures are only rough."]}, "run_times": {"this_property": ["r²SCAN+rVV10 single point with band energies, 7 runs (14 atoms, 5×5×5 k-mesh): from 17 s (bands at 32 k-points) to 70 s (bands at 320 k-points) on 16 vCPUs (AMD EPYC), summing to 5.7 min.", "BoltzTraP2, band interpolation and Boltzmann transport, 4 runs (14 atoms): from 2 s (3 bands, 32 irreducible k-points) to 5 s (4 bands, 417 irreducible k-points) on 4 vCPUs (Intel Xeon), summing to 12 s.", "Together these used 93 vCPU-minutes."]}}